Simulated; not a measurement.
{"formula": "K2NaInAs2", "space_group": "Ibam", "property": "band gap", "method": {"name": "HSE06, without phonons or spin–orbit coupling, but for the values that name the coupling", "program": "dft", "known_error": "In our tests on 150 semiconductors to which it gave 1 to 4 eV, HSE06 missed the measured gap by 0.3 eV on average, and was up to about 1 eV too narrow in ionic ones."}, "notes": ["The remaining notes are on the crystal's structure and ground state.", "A real form can lie above another if it is made at high pressure or temperature. DFT can also misrank two forms, as r²SCAN puts rutile above anatase, and hcp Co above bcc."], "caution": "The crystal's structure or ground state is in some doubt; see the notes after the results.", "structure": {"cell": {"a": 6.72, "b": 15.215, "c": 6.738}, "sites": [["K", "8j", 0.2385, 0.175, 0], ["Na", "4a", 0, 0, 0.25], ["In", "4b", 0.5, 0, 0.25], ["As", "8j", 0.2192, 0.398, 0]], "relaxed_in": "r²SCAN+rVV10", "starting_structure": "a measured one from the Crystallography Open Database"}, "values": {"band_gap_eV": 1.42, "gap_type": "direct", "valence_top_at": "Γ", "conduction_bottom_at": "Γ", "least_direct_gap_eV": 1.42, "band_gap_with_spin_orbit_eV": 1.38}, "ground_state": {"method": "r²SCAN+rVV10", "program": "dft", "energy_above_hull_meV_per_atom": 9, "band_gap_eV": 1.18, "magnetic_order": "none"}, "notes_on_the_results": {"notes": ["The gap with spin–orbit coupling is HSE06's, less the 0.04 eV that the coupling takes from the gap in r²SCAN on this structure.", "The remaining notes are on the crystal's structure and ground state.", "The crystal lies 9 meV per atom above another structure of this formula, one built by analogy with a form of K₂LiInAs₂, in space group Cmce."]}, "run_times": {"this_property": ["HSE06 single point with band energies (12 atoms, 48 k-points, bands at 7 k-points): 40 s on 16 vCPUs (AMD EPYC).", "r²SCAN single point, 2 runs (12 atoms): 11 s (32 k-points) and 16 s (120 k-points) on 4 vCPUs (AMD EPYC).", "r²SCAN single point with band energies (12 atoms, 32 k-points, bands at 61 k-points): 10 s on 16 vCPUs (AMD EPYC).", "r²SCAN single point with band energies (12 atoms, 32 k-points, bands at 15 k-points): 12 s on 4 vCPUs (AMD EPYC).", "r²SCAN+SOC single point with band energies (12 atoms, 32 k-points, with a search for the band edges over many further k-points): 22 s on 16 vCPUs (AMD EPYC).", "Together these used 22 vCPU-minutes.", "Of these, the runs added for a study of the band edges with spin–orbit coupling (methods run: r²SCAN, r²SCAN+SOC) used 11 vCPU-minutes.", "A calculation may also rest on runs that weren't added for it."]}}